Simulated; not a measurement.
{"formula": "C6H12CuN6O10", "space_group": "P-1", "property": "refractive index and optical absorption", "method": {"name": "r²SCAN+rVV10 by independent particles, moved to HSE06's gap, without excitons, local fields, phonons or spin–orbit coupling", "program": "dft", "known_error": "We have no test on magnets, and in our tests on 54 other crystals with direct gaps over 1.2 eV, it missed the refractive index measured below the gap by 3% on average."}, "notes": ["The onsets share the error of HSE06's gap. In our tests on nine magnetic oxides of copper, HSE06's gap was always wider than the measured one, by 1.4 eV on average.", "Coordinates of k are in the reciprocal axes of the conventional cell.", "The remaining notes are on the crystal's structure and ground state.", "Without a U, the gap in r²SCAN+rVV10 of a compound with moments on an open d shell can be several times too narrow.", "r²SCAN+rVV10 can choose the wrong magnetic order, or give one to a crystal that really has none."], "caution": "Some of these results are doubtful; see the notes after them.", "structure": {"cell": {"a": 6.752, "b": 6.949, "c": 7.415, "alpha": 89.65, "beta": 69.62, "gamma": 73.5}, "sites": [["Cu", "1a", 0, 0, 0], ["C", "2i", 0.0575, 0.655, 0.2066], ["C", "2i", 0.1259, 0.7723, 0.3319], ["C", "2i", 0.2839, 0.8805, 0.2139], ["O", "2i", 0.0379, 0.2561, 0.9028], ["O", "2i", 0.2428, 0.9853, 0.0838], ["O", "2i", 0.2538, 0.8229, 0.696], ["O", "2i", 0.3943, 0.3308, 0.4504], ["O", "2i", 0.4278, 0.5875, 0.8298], ["N", "2i", 0.0897, 0.4616, 0.2241], ["N", "2i", 0.428, 0.6915, 0.6945], ["N", "2i", 0.4614, 0.8709, 0.252], ["H", "2i", 0.0275, 0.1121, 0.5811], ["H", "2i", 0.0524, 0.3775, 0.1358], ["H", "2i", 0.1816, 0.3947, 0.3034], ["H", "2i", 0.194, 0.6777, 0.4263], ["H", "2i", 0.4285, 0.065, 0.8369], ["H", "2i", 0.5014, 0.7905, 0.3568]], "relaxed_in": "r²SCAN+rVV10", "starting_structure": "a measured one from the Crystallography Open Database"}, "values": {"refractive_index_at_long_wavelengths": 1.62, "electronic_permittivity": 2.63, "refractive_index_at_589_nm": 1.64, "refractive_index_at_589_nm_by_polarisation": {"at 45° from b": 1.52, "at 32° from a": 1.61, "at 43° from c": 1.78}, "birefringence_at_long_wavelengths": 0.245, "birefringence_at_589_nm": 0.258, "abbe_number": 53, "onset_of_direct_absorption_at_1_per_μm_eV": 4.14, "onset_above_band_gap_eV": 0.07, "onset_of_direct_absorption_at_10_per_μm_eV": 6.04, "direct_absorption_at_589_nm_per_μm": 0, "efficiency_of_an_ideal_solar_cell_0.5_μm_thick_by_direct_absorption_percent": 0.0}, "ground_state": {"method": "r²SCAN+rVV10", "program": "dft", "energy_above_hull_meV_per_atom": 312, "magnetic_order": "ferromagnetic", "kind_of_order_is_decided_in_this_method": false}, "notes_on_the_results": {"notes": ["Every transition is moved up by 2.61 eV, which makes the least direct gap 4.09 eV, as in HSE06. That is also its band gap, to within 0.02 eV.", "The transition across r²SCAN+rVV10's least direct gap, at the zone-boundary point k = (0, 0, 0.5), is forbidden or nearly so: its Kane energy 2|p|²/m is under 0.01 eV. No transition at that point up to 3.0 eV higher has a mean Kane energy of 1 eV.", "Some polarisation reaches 1 per μm at 4.10 eV, but from 4.99 to 5.62 eV none does, and only at 6.17 eV do they all. The first polarisation lies at 44° from a and the last at 44° from c, 75° apart. In between, the strongest absorption falls back to 0.00 per μm, at 4.35 eV.", "Up to 11 eV, the mean ε₂, smoothed by 0.1 eV, has peaks of 0.69 at 6.2 eV, 0.62 at 6.9 eV and 4.5 at 8.3 eV.", "The shift exceeds the gap that it corrects, so the strength of the absorption near the edge is uncertain. Where that absorption is strong, the index is uncertain too, even at long wavelengths. In a magnet one shift for all transitions is crude, and those within an ion's own shell, which colour many such crystals, are missing. Local fields, which are strong in a molecule or a molecular ion, would lower the index most along its bonds, and can halve the birefringence, though they hardly changed a carbonate's.", "A weaker band lies below the main absorption, and the onset at 1 per μm may be either's.", "The remaining notes are on the crystal's structure and ground state.", "The magnetic order is undecided, since the lowest states are too close to rank with confidence."]}, "run_times": {"this_property": ["HSE06 single point with band energies (35 atoms, 3×3×3 k-mesh, bands at 8 k-points, spin-polarised): 83 s on 16 vCPUs (Intel Xeon).", "r²SCAN+rVV10 single point with independent-particle optics (35 atoms, 150 k-points, 153 bands, k·p interpolation between the k-points, spin-polarised): 94 s on 16 vCPUs (Intel Xeon).", "r²SCAN+rVV10 single point with independent-particle optics (35 atoms, 150 k-points, 1 k-point for the optics, 42 empty bands, spin-polarised): 2.3 min on 16 vCPUs (Intel Xeon).", "Together these used 83 vCPU-minutes."]}}